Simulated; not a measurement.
{"formula": "KNb2Cl11", "space_group": "P-1", "property": "orbital make-up of the electronic states", "method": {"name": "r²SCAN+rVV10, with Löwdin's projections of the states", "program": "our DFT code", "known_error": "In our tests on 61 crystals, our DFT code and VASP agreed within 0.05 eV on a centre and 1 point on a share nine times in ten, but another choice of orbitals often changes a share by 10 to 60% of itself, and typically moves a centre by 0.1 eV, or by 0.3 for an early metal's d and 0.7 for a metal's p."}, "notes": ["Our DFT code projects the states on free atoms' orbitals, made orthogonal by Löwdin's method, and our own script averages over energy, so counts and shares are approximate.", "A shell's centre is the mean energy of the middle 80% of its filled states, over all its element's atoms, and its marks are the means around their 10% and 90% points. Its count includes its share of the bonds, so a formally empty shell has one too.", "Energies are from the valence-band top, and states are counted down to −17 eV. A shell may have gaps between its marks, so its centre is a mean and needn't be a level. Weight in a distant band can pull a mark far out, and the centre too.", "The shares of the highest filled and the lowest empty state are means over any states that are degenerate with them. Those within 0.3 eV can differ, since a flatter band nearby can outweigh that state.", "The rest of the states lies in shells that aren't named, such as most elements' outer s, or in no orbital, as between the atoms. Most metals' empty p shells aren't projected on, so their neighbours' counts and shares take in part of that weight.", "The remaining notes are on the crystal's structure and ground state.", "The gap of a halide in r²SCAN+rVV10 is typically 25 to 35% too narrow, by our tests."], "values": {"filled_shells": {"K 3p": {"electrons_per_atom": 6.0, "centre_eV": -11.51, "lower_mark_eV": -11.5, "upper_mark_eV": -11.5}, "Nb 4d": {"electrons_per_atom": 3.5, "centre_eV": null, "lower_mark_eV": null, "upper_mark_eV": -2.0}, "Cl 3p": {"electrons_per_atom": 5.3, "centre_eV": -1.71, "lower_mark_eV": -3.4, "upper_mark_eV": -0.4}}, "shares_within_0.3_eV_of_the_valence_band_top_percent": {"Cl 3p": 99, "Nb 4d": 1}, "shares_within_0.3_eV_of_the_conduction_band_bottom_percent": {"Nb 4d": 68, "Cl 3p": 27, "the rest": 5}, "shares_of_the_highest_filled_state_percent": {"Cl 3p": 99, "Nb 4d": 1}, "shares_of_the_lowest_empty_state_percent": {"Nb 4d": 70, "Cl 3p": 23, "the rest": 7}}, "structure": {"cell": {"a": 6.678, "b": 6.829, "c": 16.9, "alpha": 79.16, "beta": 78.34, "gamma": 85.23}, "sites": [["K", "2i", 0.2436, 0.2416, 0.0099], ["Nb", "2i", 0.167, 0.6713, 0.1647], ["Nb", "2i", 0.3243, 0.8281, 0.5915], ["Cl", "2i", -0.0007, 0.8763, 0.6583], ["Cl", "2i", 0.048, 0.0363, 0.8518], ["Cl", "2i", 0.1029, 0.5149, 0.8489], ["Cl", "2i", 0.0885, 0.6376, 0.3038], ["Cl", "2i", 0.22, 0.7085, 0.4876], ["Cl", "2i", 0.2558, 0.7206, 0.0108], ["Cl", "2i", 0.314, 0.1689, 0.4994], ["Cl", "2i", 0.3809, 0.3814, 0.1676], ["Cl", "2i", 0.4151, 0.5213, 0.6552], ["Cl", "2i", 0.4499, 0.87, 0.1501], ["Cl", "2i", 0.4631, 0.9935, 0.6737]], "relaxed_in": "r²SCAN+rVV10", "starting_structure": "a calculated one from the Materials Project"}, "ground_state": {"method": "r²SCAN+rVV10", "program": "our DFT code", "energy_above_hull_meV_per_atom": 1, "magnetic_order": "none"}, "notes_on_the_results": {"notes": ["Part of Nb 4d lies far down, among the s bands, which pull its lower mark down to −11.1 eV, and can pull its centre too, which comes out at −3.58 eV, so neither is given as a value.", "The highest energy at which K 3p holds most of the states is −11.46 eV, and the next band begins 7.55 eV above that."]}, "run_times": {"this_property": ["Our DFT code, r²SCAN+rVV10 single point with density of states (28 atoms, 48 k-points, 324-point k-mesh for the density of states): 2.6 min on 16 vCPUs (AMD EPYC)."]}}